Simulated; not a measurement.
{"formula": "BaCaGa", "space_group": "I4mm", "property": "plasma frequency and Fermi velocity", "method": {"name": "r²SCAN", "program": "The DFT code and BoltzTraP2 26.3.1", "known_error": "In our tests on 28 metals, its plasma frequencies missed the measured ones by 13% in the median and were mostly too high, most of all in the magnets Fe and FeSn, at 1.7 and 2.6 times the measured."}, "notes": ["BoltzTraP2 interpolated the bands from 406 irreducible k-points. The sums over the Fermi surface are at 300 K, without spin–orbit coupling. The plasma frequency is Drude's, unscreened. All electrons are taken to have one mean free path λ, which isn't calculated. Correlations that make electrons heavier are left out.", "These are the figures of the magnetic order that is given, and can change much with that order."], "caution": "The crystal's structure or ground state is in some doubt; see the notes after the results.", "values": {"plasma_frequency_eV": 2.27, "rms_fermi_velocity_1e5_m_per_s": 5.07, "resistivity_times_mean_free_path_1e-16_ohm_m2": 51.8, "lowest_plasma_frequency_eV": 1.93, "highest_plasma_frequency_eV": 2.42, "resistivity_times_mean_free_path_along_best_axis_1e-16_ohm_m2": 45.0, "resistivity_times_mean_free_path_along_worst_axis_1e-16_ohm_m2": 74.0}, "structure": {"cell": {"a": 3.884, "c": 14.42}, "sites": [["Ba", "2a", 0, 0, 0], ["Ca", "2a", 0, 0, 0.2572], ["Ga", "2a", 0, 0, 0.6508]], "relaxed_in": "r²SCAN", "starting_structure": "a calculated one from the Alexandria database"}, "ground_state": {"method": "r²SCAN", "program": "dft", "energy_above_hull_meV_per_atom": 46, "magnetic_order": "antiferromagnetic"}, "notes_on_the_results": {"notes": ["The plasma frequency is 2.42 eV in the ab plane and 1.93 along c, with a root mean square of 2.27. On their own k-mesh, these sums have 0.28 states per eV and atom at the Fermi level.", "The resistivity times λ is 45.0 × 10⁻¹⁶ Ω m² in the ab plane and 74.0 along c, with a harmonic mean of 51.8.", "The remaining notes are on the crystal's structure and ground state.", "Only some starts reach its moments, and DFT often gives such a metal moments that the real one lacks, so this one's may not be real."]}, "run_times": {"this_property": ["r²SCAN single point with band energies, 5 runs (6 atoms, 972 k-points, spin-polarised): from 27 s (bands at 80 k-points) to 48 s (bands at 168 k-points) on 16 vCPUs (AMD EPYC), summing to 3.3 min.", "BoltzTraP2, band interpolation and Boltzmann transport, 3 runs (6 atoms): from 4 s (10 bands, 80 irreducible k-points) to 6 s (10 bands, 406 irreducible k-points) on 4 vCPUs (AMD EPYC), summing to 15 s.", "Together these used 54 vCPU-minutes."]}}